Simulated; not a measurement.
{"series": "Splitting the dimer of MMe2(OMe), in the gas", "what_changes": "the central atom, M", "about": "These values are gathered from the members' own records, and the series may have further members that aren't given here. A pair of members is compared in the methods that have both. The methods disagree on it if two put it in opposite orders, each by more than any stated margin, and it's otherwise too close to tell if one is within that margin. Signs are counted likewise. A percentage is null where the mean size is within the margin. Agreement between methods doesn't show that they're right.", "quantities": [{"quantity": "the reaction's enthalpy at 298 K, in kJ/mol", "methods_and_checks": ["Single points, in Gaussian bases, on PBE0-D3(BJ) structures, with shared vibrational and spin–orbit terms. CCSD(T) is in a triple-zeta basis, with MP2's correction to quadruple zeta. A member may never have been made. The check that follows covers only the members that are marked as within it. On 20 measured enthalpies of splitting dimers (halides of Li, Na, K, Al, Ga, In, Sn and Fe, and Al2Me6), ωB97M-V is off by a mean of 5 kJ/mol (3.1%), and passes the marks that were set beforehand."], "members": [{"member": "BMe2(OMe)", "note": "The dimer is bridged by 2 OMe.", "ωB97M-V": 25.3, "PBE0-D3(BJ)": 22.9, "r²SCAN-D4": 19.3, "ωB97M(2)": 24.9, "CCSD(T)": 29.4}, {"member": "AlMe2(OMe)", "note": "The dimer is bridged by 2 OMe.", "ωB97M-V": 242.4, "PBE0-D3(BJ)": 241.3, "r²SCAN-D4": 244.8, "ωB97M(2)": 240.4, "CCSD(T)": 247.4}, {"member": "GaMe2(OMe)", "note": "The dimer is bridged by 2 OMe.", "ωB97M-V": 186.2, "PBE0-D3(BJ)": 178.6, "r²SCAN-D4": 185.0, "ωB97M(2)": 187.1, "CCSD(T)": 192.5}, {"member": "InMe2(OMe)", "note": "The dimer is bridged by 2 OMe.", "ωB97M-V": 208.1, "PBE0-D3(BJ)": 196.2, "r²SCAN-D4": 203.6, "ωB97M(2)": 209.1, "CCSD(T)": 212.2}], "agreement": {"margin": 4.0, "all methods": {"on_each_member's_sign": {"agree": 4, "disagree": 0}, "on_each_pair's_order": {"agree": 6, "disagree": 0}}, "PBE0-D3(BJ) against ωB97M-V": {"on_each_member's_sign": {"agree": 4, "disagree": 0}, "on_each_pair's_order": {"agree": 6, "disagree": 0}, "mean_difference": -5.75, "mean_absolute_difference_as_percent_of_the_mean_size": 3.5, "mean_absolute_difference_in_changes_between_members_as_percent_of_their_mean_size": 5.6}, "r²SCAN-D4 against ωB97M-V": {"on_each_member's_sign": {"agree": 4, "disagree": 0}, "on_each_pair's_order": {"agree": 6, "disagree": 0}, "mean_difference": -2.32, "mean_absolute_difference_as_percent_of_the_mean_size": 2.1, "mean_absolute_difference_in_changes_between_members_as_percent_of_their_mean_size": 4.2}, "ωB97M(2) against ωB97M-V": {"on_each_member's_sign": {"agree": 4, "disagree": 0}, "on_each_pair's_order": {"agree": 6, "disagree": 0}, "mean_difference": -0.125, "mean_absolute_difference_as_percent_of_the_mean_size": 0.6, "mean_absolute_difference_in_changes_between_members_as_percent_of_their_mean_size": 1.5}, "CCSD(T) against ωB97M-V": {"on_each_member's_sign": {"agree": 4, "disagree": 0}, "on_each_pair's_order": {"agree": 6, "disagree": 0}, "mean_difference": 4.88, "mean_absolute_difference_as_percent_of_the_mean_size": 2.9, "mean_absolute_difference_in_changes_between_members_as_percent_of_their_mean_size": 1.1}}}]}